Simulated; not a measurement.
{"formula": "CoRh2TeO8", "space_group": "Cmmm", "property": "altermagnetism and spin splitting", "method": {"name": "r²SCAN+U (U = 2.3 eV on Co)", "program": "dft", "known_error": "Its classing of a given order agreed with a second analysis for all 137 antiferromagnets in our tests, so it is as sure as the calculated order and structure."}, "notes": ["In the calculated order, spins are parallel out to 3.02 Å, and opposed in all of the Rh–Rh pairs at 3.14 Å and in none of the Co–Rh pairs at 3.55 Å. The real crystal's pattern can be another.", "The values leave out spin–orbit coupling.", "The remaining notes are on the crystal's structure and ground state.", "The magnetic orders were compared without spin–orbit coupling, which is strong on Rh, and can change which is lowest.", "r²SCAN+U can choose the wrong magnetic order, or give one to a crystal that really has none."], "caution": "The crystal's structure or ground state is in some doubt; see the notes after the results.", "values": {"is_altermagnet": false, "largest_spin_moment_within_a_sphere_μB": 2.78}, "structure": {"cell": {"a": 6.431, "b": 6.476, "c": 6.164}, "sites": [["Co", "2a", 0, 0, 0], ["Rh", "4l", 0, 0.5, 0.245], ["Te", "2d", 0, 0, 0.5], ["O", "4g", 0.3084, 0, 0], ["O", "4h", 0.3029, 0, 0.5], ["O", "8n", 0, 0.1911, 0.2572]], "relaxed_in": "r²SCAN+U (U = 2.3 eV on Co)", "starting_structure": "a calculated one from the Alexandria database"}, "ground_state": {"method": "r²SCAN+U", "program": "dft", "energy_above_hull_meV_per_atom": 55, "magnetic_order": "antiferromagnetic"}, "notes_on_the_results": {"notes": ["It isn't an altermagnet, since a translation takes one spin's atoms to the other's, which makes the two spins' bands the same at every k-point. None of the orders that were searched is one.", "The remaining notes are on the crystal's structure and ground state.", "The crystal comes out as a metal with its U, which suits insulators: a U favours moments, and an order of charges or orbitals that would open a gap can be missed."]}}